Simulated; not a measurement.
{"material": "amorphous SiO₂/largely crystalline HfO₂ with an oxide layer of 50% Al and 50% Y", "family": "dipole layers between amorphous silica and largely crystalline hafnia", "design": {"dopant": "Y", "codopant": "Al", "share": 50}, "added_cations_1e14_per_cm2": {"Al": 3.63, "Y": 3.63}, "method": "Learned potentials made this structure. NEP89 quenched the two films, and PET-MAD relaxed them, and then, with every mass set to 25 u, melted the middle of the stack at 5000 K, held it at 3200 K for 4.5 ps, cooled it to 1400 K in 9 ps and then to 100 K, and relaxed it. r²SCAN at 500 eV (PAW, Γ point, dipole correction) then relaxed it for up to 12 steps, towards 0.12 eV/Å. Atoms tagged 0 stayed where the potentials put them, and those tagged 2 moved as one body. The undoped stacks' and crystalline oxides' values were calculated beforehand in the DFT code, with the same PAW files. A threshold shift is the vacuum step of a blank, which is the same stack with a layer of HfO₂, less this stack's.", "check_against_measurements": "This method missed its check: for six elements, differences between mean shifts were 0.32 V off, where 0.25 was allowed and predicting no change gives 0.44. That supports a large change's direction, and not its size. The other quantities are unchecked. Measured with Al alone, in other stacks: +40 mV for each 10¹⁴/cm² (Suarez-Segovia et al., IEEE Electron Device Letters), and +0.12 V for 0.56 nm of its oxide (Zheng et al., IEEE Transactions on Electron Devices, 2022). Measured with Y alone, in other stacks: −0.14 V for 0.1 nm of its oxide, and −0.22 V for 0.7 nm (Zheng et al., IEEE Transactions on Electron Devices, 2022).", "limits": "There is no silicon channel, gate metal or fixed charge, and the layer was put at the interface by hand. The potentials have no explicit long-range electrostatics. PET-MAD's energies favour large dipoles more than r²SCAN's do, so it probably exaggerates differences between layers. The slab's free faces can set its gap. The melt's height is fixed by an assumed volume for each oxide, which the added thickness mostly repeats.", "note": "This is one small glass. Its step scatters from glass to glass by 0.6 to 1.2 V, depending on the layer, so only the mean of many is a prediction. A state's shares are as the DFT code divides it among the atoms, and another division would give other shares.", "zero_of_the_shifts": "The blank only adds HfO₂ to HfO₂, which should shift nothing, yet its vacuum step lies 0.26 ± 0.05 V from that of the stack with no layer, for an unknown cause. So the zero of these shifts is unsure by about that much, and those from the blank were mostly more negative than the measured ones. This layer's mean shift is negative from the blank and positive from the stack with no layer, so the calculation doesn't show which way it moves a threshold.", "threshold_shift_of_all_cells_V": {"mean": -0.181, "standard_error": 0.07, "cells": 128, "mean_from_the_stack_with_no_layer": 0.084}, "r2SCAN": {"vacuum_step_hafnia_less_silica_eV": -1.818, "slab_gap_eV": 3.902, "highest_filled_state_shares": {"Si": 0.0, "O": 0.94, "Hf": 0.02, "Al": 0.01, "Y": 0.02}, "lowest_empty_state_shares": {"Si": 0.0, "O": 0.38, "Hf": 0.62, "Al": 0.0, "Y": 0.0}, "threshold_shift_V": -0.157, "largest_force_left_eV_per_angstrom": 0.052, "dopants": {"Al": {"effective_coordination_number": 4.42, "oxygen_bond_angstrom": 1.805, "share_of_its_oxygens_on_Si": 0.33, "share_of_its_oxygens_on_Hf": 0.67}, "Y": {"effective_coordination_number": 5.37, "oxygen_bond_angstrom": 2.255, "share_of_its_oxygens_on_Si": 0.4, "share_of_its_oxygens_on_Hf": 0.6}}, "Si_O_Si_bridges": 42, "oxygens_on_one_Si": 12, "O_O_bonds": 0}, "structure_from_the_learned_potentials": {"cell_angstrom": [10.5, 10.5, 29.0], "elements": "Si Si O O O Si O Si Si O O Si O O Si O O O O O O Si O O Si Si Si Si O O O Si O O O O Si O Si O O O O O Si O O O Si O O Si O Si O O Si O O O Si O Si O O O O O Si O Si O O O O Hf O Hf O Hf O O Hf O Hf Hf O O Hf O O O Hf O Hf O Hf O O O Hf O Hf O Hf Hf O Hf O O O O O O O O O O O O Hf O O O O Hf Hf O O Hf O O O Hf Hf Hf O Hf O O Hf O O O O Al O O O O Y O Y Y Al O O O O Y Al O Al O", "tags": "01101100010001111011011010111101100111011111110010010011101000001100010021211111222212222112121221111122111221211121212122121212122221222111221111111111111111111111", "positions_angstrom": [[5.265, 9.789, 6.321], [7.572, 5.762, 9.421], [1.098, 5.068, 15.845], [4.364, 3.748, 6.726], [8.745, 5.429, 10.478], [9.283, 3.158, 12.934], [2.082, 4.79, 7.377], [4.171, 7.804, 8.335], [0.012, 1.104, 7.048], [2.874, 9.246, 11.939], [4.382, 6.175, 8.054], [0.307, 8.926, 6.057], [2.952, 1.602, 7.531], [9.342, 6.895, 15.498], [9.895, 8.816, 11.309], [6.506, 1.243, 15.314], [5.402, 5.236, 12.6], [5.263, 8.869, 7.699], [9.573, 3.191, 11.322], [8.807, 9.064, 12.453], [6.665, 4.502, 8.847], [1.945, 10.489, 11.534], [1.783, 2.931, 9.254], [0.81, 10.486, 6.16], [10.1, 10.259, 16.362], [8.231, 9.89, 6.294], [1.32, 6.386, 12.09], [6.152, 6.612, 12.056], [2.849, 6.648, 11.683], [3.582, 4.779, 15.588], [0.596, 0.721, 8.546], [5.041, 3.789, 11.906], [1.286, 6.252, 13.73], [3.448, 6.298, 5.685], [4.139, 8.991, 5.395], [7.101, 6.776, 13.354], [0.979, 1.283, 14.136], [6.37, 3.127, 11.129], [2.056, 1.378, 8.864], [1.977, 0.89, 12.899], [9.288, 8.384, 9.863], [0.336, 7.587, 11.769], [6.588, 6.562, 10.482], [4.346, 2.857, 12.944], [10.052, 4.494, 10.466], [1.858, 2.257, 15.077], [1.498, 8.148, 5.266], [10.365, 4.466, 8.853], [7.43, 2.591, 14.993], [6.758, 9.815, 5.635], [2.825, 8.132, 7.476], [5.701, 3.529, 9.69], [8.307, 6.558, 8.146], [2.994, 7.885, 5.868], [3.97, 8.146, 9.854], [2.623, 0.657, 10.2], [3.707, 7.99, 11.426], [8.932, 0.849, 6.685], [0.422, 10.082, 11.192], [9.318, 9.075, 5.367], [3.603, 5.219, 6.946], [0.397, 2.699, 6.938], [4.455, 2.186, 7.333], [5.073, 0.924, 6.496], [4.37, 4.169, 10.426], [0.815, 5.094, 11.28], [5.297, 2.321, 8.732], [10.45, 8.149, 7.475], [1.056, 3.74, 8.046], [10.208, 1.967, 13.494], [9.045, 8.014, 8.304], [8.076, 9.159, 7.726], [2.189, 5.606, 23.675], [2.742, 9.798, 17.34], [9.185, 5.606, 23.671], [4.038, 8.724, 15.917], [0.179, 6.68, 18.243], [4.264, 5.987, 19.346], [9.57, 4.574, 13.642], [7.619, 0.295, 19.593], [9.178, 2.796, 23.731], [2.184, 0.355, 23.681], [0.436, 1.647, 23.309], [0.44, 0.394, 21.725], [9.179, 2.761, 17.859], [9.191, 9.485, 22.211], [9.19, 0.357, 23.682], [0.435, 3.12, 21.922], [3.937, 6.895, 23.307], [10.436, 8.872, 17.179], [5.555, 5.791, 17.694], [5.686, 8.045, 23.734], [7.373, 5.475, 19.502], [5.682, 0.355, 23.667], [1.827, 8.058, 18.184], [7.444, 0.388, 21.725], [2.188, 4.233, 22.204], [10.349, 0.867, 17.543], [2.292, 6.492, 19.441], [0.527, 3.694, 18.056], [3.616, 2.776, 19.818], [5.794, 9.68, 19.926], [9.182, 4.231, 22.205], [7.423, 5.642, 21.725], [0.605, 5.186, 19.501], [3.956, 10.305, 18.872], [7.785, 2.706, 13.415], [5.68, 4.235, 22.208], [2.189, 2.798, 23.732], [9.217, 4.733, 20.096], [2.187, 8.048, 23.733], [2.32, 1.375, 19.346], [1.943, 9.442, 19.858], [6.42, 3.79, 15.448], [7.441, 8.366, 21.922], [4.998, 1.595, 19.089], [5.682, 5.603, 23.686], [9.277, 1.759, 19.692], [3.925, 0.386, 21.72], [5.143, 7.877, 12.129], [5.688, 9.477, 22.204], [5.679, 2.796, 23.732], [5.98, 6.953, 19.91], [3.938, 8.362, 21.914], [6.164, 7.928, 15.991], [3.932, 1.646, 23.301], [2.34, 3.567, 16.593], [3.934, 3.11, 21.906], [5.55, 4.29, 20.037], [7.436, 6.895, 23.309], [0.44, 8.366, 21.912], [0.441, 5.643, 21.72], [7.429, 3.116, 21.912], [0.409, 0.49, 19.609], [0.44, 6.899, 23.303], [2.188, 9.484, 22.206], [3.941, 5.639, 21.723], [6.22, 8.073, 18.147], [9.312, 9.728, 20.08], [3.958, 7.11, 14.609], [7.432, 1.649, 23.303], [9.192, 8.046, 23.734], [3.585, 4.138, 18.313], [7.72, 4.087, 18.096], [2.096, 4.048, 20.245], [6.998, 0.168, 16.719], [8.017, 6.942, 18.206], [8.782, 2.618, 15.898], [0.521, 10.493, 15.046], [8.556, 10.105, 15.795], [4.17, 1.564, 14.605], [7.653, 9.505, 18.044], [5.625, 5.85, 15.093], [8.073, 8.413, 14.3], [2.517, 6.164, 15.144], [2.313, 7.451, 16.368], [4.092, 7.989, 18.45], [7.367, 1.49, 17.907], [3.934, 2.291, 16.609], [5.666, 3.334, 17.528], [9.438, 7.352, 17.235], [5.329, 9.982, 17.236], [10.37, 5.613, 14.735], [4.026, 9.993, 14.554]]}, "structure_after_r2SCAN": {"cell_angstrom": [10.5, 10.5, 29.0], "elements": "Si Si O O O Si O Si Si O O Si O O Si O O O O O O Si O O Si Si Si Si O O O Si O O O O Si O Si O O O O O Si O O O Si O O Si O Si O O Si O O O Si O Si O O O O O Si O Si O O O O Hf O Hf O Hf O O Hf O Hf Hf O O Hf O O O Hf O Hf O Hf O O O Hf O Hf O Hf Hf O Hf O O O O O O O O O O O O Hf O O O O Hf Hf O O Hf O O O Hf Hf Hf O Hf O O Hf O O O O Al O O O O Y O Y Y Al O O O O Y Al O Al O", "tags": "01101100010001111011011010111101100111011111110010010011101000001100010021211111222212222112121221111122111221211121212122121212122221222111221111111111111111111111", "positions_angstrom": [[5.265, 9.789, 6.321], [7.588, 5.748, 9.409], [1.243, 4.949, 15.75], [4.364, 3.748, 6.726], [8.738, 5.385, 10.487], [9.387, 3.052, 12.87], [2.082, 4.79, 7.377], [4.171, 7.804, 8.335], [0.012, 1.104, 7.048], [2.898, 9.184, 11.921], [4.382, 6.175, 8.054], [0.307, 8.926, 6.057], [2.952, 1.602, 7.531], [9.475, 6.779, 15.43], [9.953, 8.796, 11.283], [6.64, 1.115, 15.245], [5.427, 5.228, 12.562], [5.263, 8.869, 7.699], [9.633, 3.125, 11.26], [8.868, 9.04, 12.425], [6.665, 4.502, 8.847], [2.009, 10.443, 11.487], [1.781, 2.927, 9.257], [0.81, 10.486, 6.16], [10.255, 10.128, 16.257], [8.231, 9.89, 6.294], [1.377, 6.353, 12.034], [6.195, 6.591, 12.019], [2.906, 6.596, 11.614], [3.723, 4.678, 15.495], [0.596, 0.721, 8.546], [5.004, 3.804, 11.867], [1.375, 6.192, 13.668], [3.448, 6.298, 5.685], [4.139, 8.991, 5.395], [7.194, 6.702, 13.276], [1.102, 1.197, 14.067], [6.335, 3.116, 11.122], [2.056, 1.378, 8.864], [2.113, 0.852, 12.838], [9.314, 8.371, 9.856], [0.396, 7.56, 11.729], [6.61, 6.571, 10.445], [4.275, 2.896, 12.899], [10.062, 4.47, 10.454], [1.972, 2.144, 15.03], [1.498, 8.148, 5.266], [10.365, 4.466, 8.853], [7.566, 2.452, 14.904], [6.758, 9.815, 5.635], [2.825, 8.132, 7.476], [5.695, 3.533, 9.678], [8.307, 6.558, 8.146], [2.994, 7.885, 5.868], [4.007, 8.164, 9.847], [2.67, 0.629, 10.162], [3.756, 7.951, 11.41], [8.932, 0.849, 6.685], [0.477, 10.062, 11.173], [9.318, 9.075, 5.367], [3.603, 5.219, 6.946], [0.397, 2.699, 6.938], [4.455, 2.186, 7.333], [5.073, 0.924, 6.496], [4.359, 4.194, 10.383], [0.837, 5.065, 11.248], [5.297, 2.321, 8.732], [10.45, 8.149, 7.475], [1.056, 3.74, 8.046], [10.334, 1.874, 13.414], [9.045, 8.014, 8.304], [8.076, 9.159, 7.726], [2.385, 5.41, 23.538], [2.901, 9.655, 17.258], [9.38, 5.41, 23.535], [4.175, 8.616, 15.806], [0.329, 6.548, 18.167], [4.44, 5.829, 19.225], [9.662, 4.463, 13.594], [7.814, 0.108, 19.467], [9.374, 2.6, 23.594], [2.379, 0.159, 23.544], [0.631, 1.451, 23.172], [0.635, 0.198, 21.588], [9.346, 2.615, 17.764], [9.387, 9.289, 22.075], [9.385, 0.161, 23.546], [0.631, 2.924, 21.786], [4.132, 6.699, 23.17], [10.601, 8.747, 17.081], [5.723, 5.64, 17.571], [5.882, 7.849, 23.597], [7.555, 5.306, 19.378], [5.878, 0.159, 23.531], [1.992, 7.901, 18.087], [7.64, 0.192, 21.588], [2.383, 4.037, 22.067], [10.512, 0.738, 17.425], [2.466, 6.314, 19.309], [0.707, 3.542, 17.935], [3.8, 2.615, 19.682], [5.985, 9.504, 19.815], [9.378, 4.035, 22.068], [7.618, 5.446, 21.588], [0.783, 5.024, 19.378], [4.13, 10.144, 18.78], [7.901, 2.553, 13.326], [5.875, 4.039, 22.071], [2.385, 2.602, 23.595], [9.401, 4.535, 19.957], [2.382, 7.852, 23.596], [2.501, 1.209, 19.245], [2.143, 9.269, 19.766], [6.559, 3.658, 15.339], [7.637, 8.17, 21.785], [5.174, 1.42, 18.97], [5.878, 5.407, 23.549], [9.472, 1.584, 19.589], [4.12, 0.19, 21.583], [5.194, 7.858, 12.111], [5.883, 9.281, 22.067], [5.875, 2.6, 23.595], [6.152, 6.775, 19.8], [4.133, 8.166, 21.778], [6.312, 7.805, 15.885], [4.127, 1.45, 23.164], [2.502, 3.456, 16.498], [4.129, 2.914, 21.77], [5.746, 4.104, 19.902], [7.632, 6.699, 23.172], [0.635, 8.17, 21.775], [0.637, 5.447, 21.583], [7.625, 2.92, 21.776], [0.594, 0.324, 19.48], [0.635, 6.703, 23.166], [2.384, 9.288, 22.069], [4.137, 5.443, 21.586], [6.378, 7.906, 18.032], [9.512, 9.54, 19.945], [4.086, 7.004, 14.516], [7.628, 1.453, 23.166], [9.387, 7.85, 23.598], [3.775, 3.986, 18.2], [7.882, 3.931, 17.972], [2.278, 3.878, 20.115], [7.15, 0.028, 16.625], [8.181, 6.781, 18.105], [8.918, 2.486, 15.807], [0.663, 10.373, 14.934], [8.71, 9.992, 15.704], [4.297, 1.476, 14.474], [7.828, 9.334, 17.919], [5.744, 5.727, 15.026], [8.198, 8.295, 14.243], [2.646, 6.051, 15.044], [2.449, 7.328, 16.271], [4.263, 7.824, 18.336], [7.546, 1.334, 17.816], [4.089, 2.162, 16.485], [5.839, 3.162, 17.417], [9.597, 7.236, 17.158], [5.492, 9.834, 17.143], [10.496, 5.497, 14.667], [4.159, 9.9, 14.464]]}, "run_times": ["melt and quench of 2 cells with the learned potential PET-MAD, 64 runs (164 atoms): 1,967 to 5,320 s each on 4 vCPUs (AMD EPYC, Intel Xeon).", "r²SCAN relaxation, 128 runs (164 atoms): 101 to 835 s each on 16 vCPUs (AMD EPYC, Intel Xeon).", "HSE06 single point, 4 runs (164 atoms): 487 to 615 s each on 16 vCPUs (AMD EPYC)."]}